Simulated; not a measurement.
{"film": "amorphous In–Ga oxide (In:Ga = 1:5)", "defect": "an oxygen vacancy", "method": "Plane-wave PAW DFT in VASP 6.6.1, with the potentials In_d, Ga_d_GW, Zn, O and H, at 450 eV, in a periodic amorphous cell of about 72 metal atoms, made self-consistent at the one k-point (¼, ¼, ¼). Each run begins with a rough one in PBEsol, which in a charged cell gives a BRMIX warning, as it starts from neutral atoms. Every run is a single point at a structure that r²SCAN relaxed in our DFT code, in a cell that a learned potential had quenched. A defect's structure is a minimum from a search about one site. It needn't be the lowest there, nor its charge the stable one. The cell has one defect for about 100 O, and a uniform background cancels any charge. Its O are matched to the perfect film's by the least movement, which also names any vacant site, and a distance from the defect is from the nearest of that site and its H. r²SCAN and LAK are meta-GGAs, and HSE06 is a screened hybrid. A hyperfine coupling, as ESR or ENDOR sees it, is between the cell's one unpaired electron and a nucleus, with the atoms at rest, scalar relativity and no spin–orbit coupling. It has an isotropic (Fermi contact) part and a dipolar one, and its principal values include both. The core's polarisation is included for O, and left out for the metals. The nuclear g-factors are 5.586 for ¹H, −0.758 for ¹⁷O, 1.231 for ¹¹⁵In, 1.344 for ⁶⁹Ga and 0.350 for ⁶⁷Zn, from PySCF's table. An atom's spin is that within its own sphere, so the atoms' spins add up to less than one, and H's small sphere holds only about 37% of a neutral H atom's. The spread is the share of the atoms over which the spin lies, by the participation ratio of their spins' sizes. The pattern's standard deviation is that in field of all the ESR lines together, resolved splittings included, from the couplings of all the cell's In, Ga and H, taken as those isotopes, over all directions, at a g of 2 and in a much greater field. It isn't one line's width, and where one nucleus gives most of it, ESR may see separate lines. In, Ga and Zn count as bonded to O within 2.65, 2.35 and 2.5 Å, and to H within 2.45, 2.2 and 2.25, and H to O within 1.3.", "film's_making": "The film is modelled by 8 cubic, periodic and stoichiometric cells of 180 atoms, with no surface and no hydrogen of their own. A learned potential cooled each from a melt, at 10 K/ps from 1,900 to 700 K, at no pressure. r²SCAN relaxed the cells to zero pressure, though a cube keeps a shear stress of about 1 GPa, and aged them: it put a vacancy (neutral, and +2) or a proton at each O, or a hydride beside each metal atom, relaxed, undid that and relaxed again, and kept any form that was over 0.04 eV lower with no O–O or metal–metal bond. A wider search can still find lower ones. A sputtered or ALD film isn't made so, and its structure may differ.", "known_errors": "Such a form is almost never the stable one, and many sites have none. Of about 2,100, 99% lay over the mean of the two neighbouring charges in HSE06, and a neutral H atom by 1.7 to 3.2 eV. In eight small radicals in r²SCAN, each element's largest principal values were on average within 3% of those of PySCF with all electrons. In another, whose spin lies in a p orbital of O, r²SCAN's isotropic part there was 50% too large, and HSE06's 4%. At a Zn with spin in its d shell, the core's term that is left out can exceed the isotropic coupling. In six defects' cells in r²SCAN, four k-points moved the largest isotropic coupling by at most 3%, though in three the gap closed, so a larger cell, which wasn't tried, might not hold the electron so. LAK's and HSE06's values are at r²SCAN's structure, and would differ at their own. No second code has repeated a film.", "lab_check": "Against the largest principal values at ten nuclei, of interstitial Zn in ZnSe, H in CaF₂, muonium in MgO and the radicals ZnH, GaO and InO, HSE06's median miss was 5%, with eight within 30%, which passes our bars of 15% and three quarters. r²SCAN's was 5%, and LAK's 6%. But the only Ga and In among them, in GaO and InO, were 46 and 68% too small in HSE06, 30 and 44% in r²SCAN, and 10 and 12% in LAK. We found no measured coupling of a vacancy, or in a film.", "series": "Hyperfine couplings: oxygen vacancies in amorphous In–Ga oxide (In:Ga = 1:5)", "cell": {"name": "cell 6, site 141", "atoms_with_no_defect": "In12 Ga60 O108", "side_Å": 13.13, "film's_density_g/cm³": 5.5}, "charge": "+1", "metals_about_the_vacant_site_in_the_perfect_film": "InGa2", "atoms_within_4_Å_of_the_defect_or_described_below,_by_their_numbers_in_this_cell,_xyz_in_Å": "the vacant site: 0.00 0.00 0.00; Ga 14: 1.16 1.33 0.13; In 2: -1.84 -0.27 0.64; O 126: 1.84 -0.06 1.25; Ga 20: 1.49 -1.85 0.73; O 167: -0.35 2.33 0.97; O 156: 1.31 -2.03 -1.09; O 152: 1.99 0.96 -1.52; O 102: -2.46 -0.42 -1.39; O 79: -1.07 2.13 -1.70; O 132: -1.42 0.28 2.61; O 80: 0.24 -2.94 1.43; Ga 32: -0.50 1.85 2.79; Ga 49: -2.16 0.98 -2.55; O 118: -1.34 -3.19 -1.00; O 96: 2.21 2.78 0.60; In 4: 2.75 -0.97 -2.12; O 128: -2.56 -2.23 1.33; Ga 19: 0.34 -3.44 -1.74; Ga 52: -2.74 -2.21 -1.80; Ga 69: 3.66 -0.56 1.80; Ga 66: -0.84 4.15 0.84", "electrons": "one more than O²⁻, OH⁻, H⁻ and H₂ need", "energy_over_the_mean_of_the_two_neighbouring_charges'_forms_in_HSE06_in_dft,_which_is_positive_if_this_form_is_never_the_stable_one_eV": -0.1, "spin's_spread": {"r²SCAN": 0.042, "LAK": 0.04, "HSE06": 0.033}, "atom_with_the_most_spin_in_its_sphere": {"r²SCAN": "In 2", "LAK": "In 2", "HSE06": "In 2"}, "nuclei,_which_are_any_H_and_the_atoms_with_the_most_spin_or_contact_density": [{"nucleus": "¹¹⁵In of atom 2", "neighbours": "O at 2.09, 2.13, 2.16 and 2.20 Å; nearest metal Ga at 3.25 Å", "from_the_defect_Å": 1.96, "in_the_perfect_film": "O at 2.07, 2.09, 2.11, 2.15 and 2.16 Å; nearest metal In at 3.19 Å", "moved_from_there_Å": 0.2, "spin_in_s,_p_and_d": {"r²SCAN": "0.121 0.061 0.010", "LAK": "0.127 0.066 0.008", "HSE06": "0.145 0.063 0.012"}, "isotropic_coupling_MHz": {"r²SCAN": 3815, "LAK": 3768, "HSE06": 4164}, "principal_values_MHz": {"r²SCAN": [3749, 3754, 3941], "LAK": [3698, 3701, 3906], "HSE06": [4093, 4095, 4303]}}, {"nucleus": "¹⁷O of atom 102", "neighbours_(and_how_many_O_each_metal_has)": "Ga at 1.85 Å (4 O), Ga at 1.85 Å (4 O), In at 2.13 Å (4 O)", "from_the_defect_Å": 2.86, "in_the_perfect_film": "Ga at 1.84 Å (4 O), Ga at 1.86 Å (4 O), In at 2.15 Å (5 O)", "moved_from_there_Å": 0.16, "spin_in_s,_p_and_d": {"r²SCAN": "0.009 0.055 0.000", "LAK": "0.009 0.059 0.000", "HSE06": "0.010 0.057 0.000"}, "isotropic_coupling_MHz": {"r²SCAN": -84, "LAK": -85, "HSE06": -89}, "principal_values_MHz": {"r²SCAN": [-73, -74, -106], "LAK": [-74, -75, -107], "HSE06": [-78, -78, -112]}}, {"nucleus": "¹⁷O of atom 132", "neighbours_(and_how_many_O_each_metal_has)": "Ga at 1.83 Å (4 O), Ga at 1.88 Å (4 O), In at 2.09 Å (4 O)", "from_the_defect_Å": 2.98, "in_the_perfect_film": "Ga at 1.83 Å (4 O), Ga at 1.86 Å (4 O), In at 2.07 Å (5 O)", "moved_from_there_Å": 0.13, "spin_in_s,_p_and_d": {"r²SCAN": "0.008 0.055 0.000", "LAK": "0.008 0.056 0.000", "HSE06": "0.009 0.055 0.000"}, "isotropic_coupling_MHz": {"r²SCAN": -74, "LAK": -75, "HSE06": -80}, "principal_values_MHz": {"r²SCAN": [-62, -63, -95], "LAK": [-64, -65, -96], "HSE06": [-68, -69, -102]}}, {"nucleus": "⁶⁹Ga of atom 14", "neighbours": "O at 1.85, 1.88, 1.92 and 2.00 Å; nearest metal Ga at 3.18 Å", "from_the_defect_Å": 1.77, "in_the_perfect_film": "O at 1.84, 1.91, 1.95, 1.98 and 2.10 Å; nearest metal In at 3.05 Å", "moved_from_there_Å": 0.94, "spin_in_s,_p_and_d": {"r²SCAN": "0.026 0.018 0.004", "LAK": "0.024 0.016 0.004", "HSE06": "0.024 0.018 0.005"}, "isotropic_coupling_MHz": {"r²SCAN": 516, "LAK": 489, "HSE06": 464}, "principal_values_MHz": {"r²SCAN": [501, 503, 544], "LAK": [473, 475, 520], "HSE06": [449, 451, 492]}}, {"nucleus": "⁶⁹Ga of atom 69", "neighbours": "O at 1.84, 1.86, 1.88 and 1.97 Å; nearest metal Ga at 2.74 Å", "from_the_defect_Å": 4.12, "in_the_perfect_film": "O at 1.78, 1.87, 1.87 and 1.88 Å; nearest metal Ga at 3.02 Å", "moved_from_there_Å": 0.38, "spin_in_s,_p_and_d": {"r²SCAN": "0.009 0.006 0.000", "LAK": "0.008 0.006 0.001", "HSE06": "0.007 0.006 0.001"}, "isotropic_coupling_MHz": {"r²SCAN": 174, "LAK": 159, "HSE06": 139}, "principal_values_MHz": {"r²SCAN": [170, 170, 181], "LAK": [155, 155, 168], "HSE06": [136, 136, 147]}}, {"nucleus": "⁶⁹Ga of atom 66", "neighbours": "O at 1.84, 1.84, 1.86 and 1.89 Å; nearest metal Ga at 2.92 Å", "from_the_defect_Å": 4.32, "in_the_perfect_film": "O at 1.79, 1.85, 1.86 and 1.88 Å; nearest metal Ga at 3.03 Å", "moved_from_there_Å": 0.42, "spin_in_s,_p_and_d": {"r²SCAN": "0.006 0.005 0.000", "LAK": "0.005 0.005 0.001", "HSE06": "0.005 0.005 0.000"}, "isotropic_coupling_MHz": {"r²SCAN": 112, "LAK": 105, "HSE06": 99}, "principal_values_MHz": {"r²SCAN": [109, 109, 119], "LAK": [101, 101, 111], "HSE06": [95, 95, 105]}}], "ESR_pattern's_standard_deviation_mT": {"whole": {"r²SCAN": 392.3, "LAK": 387.5, "HSE06": 427.9}, "without_the_nucleus_that_adds_most": {"r²SCAN": 25.0, "LAK": 22.8, "HSE06": 21.5}}, "run_times": ["r²SCAN single point with spin, and hyperfine couplings, in VASP (179 atoms): 1,691 s on 16 vCPUs (AMD EPYC).", "LAK single point with spin, and hyperfine couplings, in VASP (179 atoms): 2,448 s on 16 vCPUs (AMD EPYC).", "HSE06 single point with spin, and hyperfine couplings, in VASP (179 atoms): 2,402 s on 32 vCPUs (AMD EPYC)."]}